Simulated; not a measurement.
{"formula": "Ti3Au5", "space_group": "P4/mmm", "property": "relaxed structure and formation energy", "method": {"name": "r²SCAN", "program": "our DFT code", "known_error": "On alloys and other crystals with few anions or none in our tests, it missed measured formation enthalpies by 0.05 eV per atom and volumes by 1.5% on average. Its competing phases and elements may have used any of our builds. Put on one zero, their energies agreed within 0.13 meV per atom in nine of ten, but about one magnetic run in fifty ended in another state."}, "notes": ["A learned potential took the relaxation's first steps, and DFT finished it. No distortion of lower symmetry was looked for, except any that an order of spins or orbitals brings, so the crystal may be unstable against one.", "The values with spin–orbit coupling rest on a further run, with no atom moved and the spins started along c. All the others leave it out. In our tests on six compounds, our DFT code and VASP differed by 0.01 eV per atom on average in the coupling's effect on the formation energy.", "The hull is built from a list of measured and predicted phases of these elements, in the same method. Most of those were relaxed by a learned potential and then loosely by DFT, which in a few left the potential's cell as it was.", "In our tests the cohesive energies of 22 transition metals missed by 0.4 eV per atom on average, and a compound carries its elements' errors in proportion.", "The states at the Fermi level are averaged over about 0.1 eV.", "A label such as Ti1 counts that element's sites, in the structure's order.", "The formation energy is relative to ω-Ti (lower in r²SCAN than its usual form) and fcc Au.", "Our list of phases has no other structure of this formula, so none was compared.", "r²SCAN can give a metal moments that are too large, or that the real one lacks, and can choose the wrong order."], "structure": {"cell": {"a": 3.429, "c": 11.54}, "sites": [["Ti", "1a", 0, 0, 0], ["Ti", "2h", 0.5, 0.5, 0.3724], ["Au", "1b", 0, 0, 0.5], ["Au", "2g", 0, 0, 0.2514], ["Au", "2h", 0.5, 0.5, 0.1216]], "relaxed_in": "r²SCAN", "before_relaxation": {"source": "a calculated one from the Alexandria database", "space_group": "P4/mmm", "cell": {"a": 3.45, "c": 11.654}, "sites": [["Ti", "1a", 0, 0, 0], ["Ti", "2h", 0.5, 0.5, 0.371], ["Au", "1b", 0, 0, 0.5], ["Au", "2g", 0, 0, 0.2516], ["Au", "2h", 0.5, 0.5, 0.1211]]}}, "values": {"formation_energy_eV_per_atom": -0.456, "energy_above_hull_meV_per_atom": 30, "cohesive_energy_eV_per_atom": 4.35, "band_gap_eV": 0.0, "states_at_fermi_level_per_eV_per_atom": 0.53, "unenhanced_sommerfeld_coefficient_mJ_per_K2_per_mol_of_atoms": 1.25, "density_g_per_cm3": 13.81, "volume_Å3_per_atom": 16.97, "magnetic_order": "ferrimagnetic", "kind_of_order_is_decided_in_this_method": true, "net_moment_μB_per_formula_unit": 1.28, "formation_energy_with_spin_orbit_eV_per_atom": -0.488, "band_gap_with_spin_orbit_eV": 0.0, "states_at_fermi_level_with_spin_orbit_per_eV_per_atom": 0.57, "dimensions_of_bonding": 3, "is_polar": false, "nearest_neighbours_Å": {"Ti–Au": 2.8}, "neighbours": {"Ti1": "10 Au (8 at 2.80 and 2 at 2.90 Å) and 4 Ti at 3.43 Å", "Ti2": "9 Au (4 at 2.80, 4 at 2.84 and 1 at 2.89 Å) and 5 Ti (1 at 2.94 and 4 at 3.43 Å)", "Au1": "8 Ti at 2.84 Å and 2 Au at 2.87 Å", "Au2": "5 Ti (4 at 2.80 and 1 at 2.90 Å) and 5 Au (4 at 2.85 and 1 at 2.87 Å)", "Au3": "5 Ti (4 at 2.80 and 1 at 2.89 Å) and 5 Au (1 at 2.81 and 4 at 2.85 Å)"}, "lowest_mixture_of_other_formulas": [{"formula": "TiAu2", "space_group": "Cmcm", "share_of_atoms": 0.75, "formation_energy_eV_per_atom": -0.489, "structure_is_from": "our own calculations"}, {"formula": "TiAu", "space_group": "Pmma", "share_of_atoms": 0.25, "formation_energy_eV_per_atom": -0.478, "structure_is_from": "the Materials Project"}], "energy_above_that_mixture_meV_per_atom": 30}, "notes_on_the_results": {"notes": ["The relaxed crystal is itself among the listed phases, one from Alexandria."]}, "run_times": {"relaxation_and_ground_state": ["The learned potential PET-MAD, first guess at the structure, which DFT may not use (8 atoms): 15 s on 4 vCPUs (Intel Xeon).", "Our DFT code, r²SCAN single point, 9 runs: from 13 s (8 atoms, 256 k-points, light settings) to 54 s (8 atoms, 588 k-points, spin-polarised) on 4 vCPUs (Intel Xeon), summing to 5.0 min.", "Our DFT code, r²SCAN single point, 3 runs (16 atoms, spin-polarised): from 22 s (128 k-points, light settings) to 54 s (400 k-points) on 16 vCPUs (Intel Xeon), summing to 2.1 min.", "Our DFT code, r²SCAN relaxation (8 atoms, 288 k-points, spin-polarised, 5 steps): 13 s on 16 vCPUs (Intel Xeon).", "Our DFT code, r²SCAN single point (16 atoms, 128 k-points, spin-polarised, light settings): 3.0 min on 4 vCPUs (Intel Xeon).", "Our DFT code, r²SCAN single point (16 atoms, 128 k-points, spin-polarised, light settings): 27 s on 16 vCPUs (Intel Xeon).", "Our DFT code, r²SCAN relaxation (16 atoms, 144 k-points, spin-polarised, 6 steps): 1.9 min on 16 vCPUs (Intel Xeon).", "Our DFT code, r²SCAN single point with band energies (8 atoms, 588 k-points, bands at 175 k-points, spin-polarised): 29 s on 16 vCPUs (Intel Xeon).", "Our DFT code, r²SCAN single point with density of states (8 atoms, 144 k-points, 1,152-point k-mesh for the density of states, spin-polarised): 31 s on 16 vCPUs (Intel Xeon).", "Our DFT code, r²SCAN+SOC single point with density of states (8 atoms, 144 k-points, 1,152-point k-mesh for the density of states): 51 s on 16 vCPUs (Intel Xeon).", "Together these used 2.3 vCPU-hours."]}}